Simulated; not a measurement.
{"material": "P6₃/mmc NiSb(0001) on P-62m Pd₂Si(0001)", "family": "joints between two conductors", "design": {"substrate": "Pd2Si", "film": "NiSb", "fit": 1}, "method": "One abrupt interface between two stoichiometric slabs in vacuum, at 0 K, with the film strained to the substrate. Indices are on the axes of each space group's standard setting. Each crystal was relaxed beforehand in r²SCAN+rVV10 in VASP. The learned potential PET-MAD ranked its faces and endings, and with D3 chose the arrangement, and but for magnetic metals and some other magnets set the film's thinning and inner displacements and each slab's far face, which DFT holds as they are. r²SCAN+rVV10 in our DFT code (PAW, 480 eV, dipole correction) relaxed up to 6 Å on each side of the interface, and the same atoms of each slab alone, for up to three pairs of endings. The values are those of the pair with the highest work of separation less the cost of its two cuts, which is the potential's less what the bare slabs gain in DFT. That pair's bare film is then compared, by its shape, with a table, made once beforehand, of the substrates that this library's calculations relaxed for the same cut of its face. Here the most like of them lies clearly above the lowest in a cell that tiles this one, of those with no more paired anions. So the film is also started from that lowest slab, strained to fit, and relaxed and run in the same way as the search's. It ends 0.76 J/m² lower, so the work of separation, the film's bare levels and the contact potential are that film's.", "check_against_measurements": {"summary": "The works were compared with published values for 30 pairs. The 6 pairs of solid elements, whose values rest on estimated surface energies, were 0.27 J/m² off (root mean square), but the 24 of a metal on a carbide, nitride or boride, mostly measured as liquid drops and then raised by 28% (the median by which the solid metals' calculated surface energies exceed their liquids' measured surface tensions), were 1.3 J/m² too high on average, and their differences hardly beat predicting none (1.15 against 1.26 J/m²). The work functions of 41 faces, nearly all of elements, were 0.31 eV off, and 0.11 eV too low on average. Works between other compounds, and the distance, are unchecked. About a fifth of the library was added after this comparison: most of its magnets, ordered alloys and semimetals, every crystal of over 24 atoms, and those with Pr, Nd or a noble gas.", "properties": {"work of separation": {"bar": "missed, with an error in a change of 1.18 J/m², against a bar of 0.45 and 1.44 for predicting no change", "least_change_taken_as_resolved": "1.45 J/m²"}, "contact potential": {"bar": "missed, with an error in a change of 0.41 eV, against a bar of 0.30 and 0.82 for predicting no change", "least_change_taken_as_resolved": "0.45 eV"}}}, "warnings": ["Nothing tests how far the two crystals would react in time, or whether this interface could be grown. Other faces, endings or oxygen contents can give very different values."], "caution": "Some of these results are doubtful; see the notes after them.", "substrate": {"formula": "Pd2Si", "space_group": "P-62m", "lattice_lengths_A": [6.466, 6.466, 3.492], "face": "(0001)", "cells_in_the_ending": 1, "outer_planes_before_relaxing": "Pd₃Si₂, Pd₃Si at 1.7 Å", "on_the_relaxed_bare_face": "each element's outermost atom lies at a depth of 0.0 Å for Pd and 0.3 Å for Si", "bare_work_function_eV": 4.53}, "film": {"formula": "NiSb", "space_group": "P6_3/mmc", "lattice_lengths_A": [3.915, 3.915, 5.102], "face": "(0001)", "cells_in_the_ending": 1, "outer_planes_before_relaxing": "Ni, Sb at 1.3 Å, Ni at 2.6 Å", "on_the_relaxed_bare_face": "each element's outermost atom lies at a depth of 0.0 Å for Sb and 1.1 Å for Ni", "note": "The lattice lengths are the unstrained crystal's, and the bare levels the strained film's.", "bare_work_function_eV": null}, "fit": "3 cells of NiSb(0001) on 1 of Pd₂Si(0001), with [01-10] along [11-20], in 36.2 Å² and 66 atoms; the film is strained by −4.7% and −4.7% in the plane and +5.8% along its normal", "values": {"work_of_separation_J_per_m2": 3.04, "shortest_distance_across_A": 2.52, "contact_potential_eV": null}, "standard_errors": {"work_of_separation_J_per_m2": 0.05, "shortest_distance_across_A": 0.1, "contact_potential_eV": null}, "definitions": {"work_of_separation_J_per_m2": "The energy to part the interface into two relaxed slabs, with the film still strained.", "shortest_distance_across_A": "The shortest distance between an atom of the substrate and one of the film.", "contact_potential_eV": "The film's work function less the substrate's, on the bare faces that join.", "standard_errors": "Rough allowances for tied endings or joined cells, a field in a slab, charge in r²SCAN's bands or a semimetal's gap on the k-mesh. They aren't statistical, and leave out the method's own error."}, "search": ["the learned potential PET-MAD, with D3's dispersion, relaxed 64 placings of 4 pairs of endings, and has a work of separation of 4.11 J/m² for this one, against its own bare slabs", "Pd₂Si ends, before relaxing and in one cell of its face, in Pd₃Si₂, Pd₃Si at 1.7 Å", "NiSb ends, before relaxing and in one cell of its face, in Ni, Sb at 1.3 Å, Ni at 2.6 Å"], "other_endings": ["with Pd₂Si ending in Pd₃Si, Pd₃Si₂ at 1.7 Å, the search's own cells rank 0.09 J/m² behind in the same DFT, and that pair was taken no further", "another pair of endings ties with the first, in this ranking or in the potential's alone, so its values could have come first"], "bonding": "shortest distance across 2.52 Å (Ni–Si, the film's atom first); contacts within 1.17 times their covalent radii and 0.7 Å of both atoms' shortest: Ni–Si 16.6 per nm² at 2.52–2.53 Å, Ni–Pd 24.9 per nm² at 2.62–2.71 Å, Sb–Pd 8.3 per nm² at 2.84 Å", "structure": {"cell_A": [[6.466, 0.0, 0.0], [-3.233, 5.599, 0.0], [0.0, 0.0, 40.32]], "symbols": "Pd Pd Pd Si Pd Pd Pd Si Si Pd Pd Pd Si Pd Pd Pd Si Si Pd Pd Pd Si Pd Pd Pd Si Si Pd Pd Pd Si Pd Pd Pd Si Si Sb Ni Sb Ni Sb Ni Sb Ni Sb Ni Sb Ni Sb Ni Sb Ni Sb Ni Sb Ni Sb Ni Sb Ni Sb Ni Sb Ni Sb Ni", "substrate_atoms": 36, "positions_from_the_learned_potential_A": [[5.23, 2.13, 7.48], [2.46, 0.0, 7.48], [2.0, 3.47, 7.48], [-0.0, 0.0, 7.35], [-2.37, 4.1, 9.13], [4.74, 0.0, 9.13], [0.86, 1.5, 9.13], [0.0, 3.73, 8.94], [3.23, 1.87, 8.94], [5.19, 2.21, 10.86], [2.55, 0.0, 10.86], [1.95, 3.39, 10.86], [-3.23, 5.6, 10.84], [4.09, 4.12, 12.57], [4.75, 0.0, 12.57], [0.86, 1.48, 12.57], [-0.0, 3.73, 12.57], [3.23, 1.87, 12.57], [-1.27, 2.2, 14.31], [2.54, 0.0, 14.31], [1.96, 3.4, 14.31], [0.0, 0.0, 14.31], [-2.38, 4.12, 16.05], [1.52, 5.6, 16.04], [0.86, 1.48, 16.04], [0.0, 3.73, 16.04], [3.23, 1.87, 16.03], [5.19, 2.2, 17.76], [2.54, 0.01, 17.76], [1.96, 3.4, 17.77], [-0.0, 0.0, 17.78], [-2.37, 4.12, 19.49], [1.52, 5.6, 19.49], [0.85, 1.48, 19.49], [0.0, 3.73, 19.46], [3.23, 1.87, 19.46], [0.0, 3.73, 32.97], [2.16, 3.73, 31.59], [1.08, 1.86, 30.32], [2.16, 3.73, 28.94], [0.0, 3.73, 27.62], [2.16, 3.73, 26.27], [1.09, 1.87, 24.94], [2.22, 3.84, 23.58], [0.0, 3.73, 22.39], [2.01, 3.46, 20.92], [-3.23, 5.6, 32.97], [-1.07, 5.6, 31.59], [-2.15, 3.73, 30.32], [-1.07, 5.6, 28.94], [3.24, 5.59, 27.62], [-1.08, 5.59, 26.27], [4.32, 3.72, 24.94], [-1.2, 5.59, 23.58], [3.23, 5.6, 21.78], [-0.77, 5.6, 20.92], [3.24, 1.86, 32.97], [-1.07, 1.86, 31.59], [1.08, 5.6, 30.32], [-1.07, 1.86, 28.94], [3.24, 1.86, 27.62], [5.39, 1.86, 26.27], [1.06, 5.6, 24.94], [-1.01, 1.75, 23.58], [3.23, 1.86, 22.4], [5.23, 2.13, 20.92]], "relaxed_positions_A": [[5.23, 2.13, 7.48], [2.46, 0.0, 7.48], [2.0, 3.47, 7.48], [-0.0, 0.0, 7.35], [-2.37, 4.1, 9.13], [4.74, 0.0, 9.13], [0.86, 1.5, 9.13], [0.0, 3.73, 8.94], [3.23, 1.87, 8.94], [5.19, 2.21, 10.86], [2.55, 0.0, 10.86], [1.95, 3.39, 10.86], [-3.23, 5.6, 10.84], [4.09, 4.12, 12.57], [4.75, 0.0, 12.57], [0.86, 1.48, 12.57], [0.0, 3.73, 12.57], [3.23, 1.87, 12.57], [-1.27, 2.2, 14.31], [2.54, 0.0, 14.31], [1.96, 3.4, 14.31], [0.0, 0.0, 14.31], [-2.38, 4.12, 16.05], [1.52, 5.6, 16.05], [0.86, 1.48, 16.05], [-0.0, 3.73, 16.03], [3.23, 1.87, 16.03], [5.19, 2.19, 17.79], [2.54, 0.0, 17.79], [1.96, 3.4, 17.79], [-0.0, -0.0, 17.8], [-2.37, 4.11, 19.54], [1.51, 5.6, 19.54], [0.86, 1.49, 19.53], [0.0, 3.73, 19.47], [3.23, 1.86, 19.47], [0.0, 3.74, 33.02], [2.16, 3.74, 31.64], [1.08, 1.87, 30.37], [2.16, 3.74, 29.0], [0.0, 3.73, 27.67], [2.16, 3.73, 26.32], [1.09, 1.89, 24.99], [2.23, 3.87, 23.63], [-0.0, 3.73, 22.43], [2.0, 3.46, 20.99], [-3.23, 5.6, 33.02], [-1.07, 5.6, 31.64], [-2.15, 3.74, 30.37], [-1.08, 5.6, 29.0], [3.23, 5.6, 27.67], [-1.08, 5.6, 26.32], [4.32, 3.71, 24.99], [-1.23, 5.59, 23.63], [3.23, 5.6, 21.79], [-0.77, 5.6, 20.99], [3.23, 1.87, 33.02], [-1.07, 1.87, 31.64], [1.08, 5.6, 30.37], [-1.08, 1.87, 29.0], [3.23, 1.87, 27.67], [5.39, 1.87, 26.32], [1.05, 5.6, 24.99], [-1.0, 1.73, 23.63], [3.23, 1.86, 22.43], [5.23, 2.13, 20.99]], "largest_force_eV_per_A": 0.008}, "notes_on_the_results": {"warnings": ["Alone, the slab of NiSb has rearranged, moving an atom of Ni by 2.8 Å. Its bare levels are that slab's, and the work is measured against it.", "The joined cell is the search's own, and wasn't started again from the lower bare film, so it may not be the lowest. A lower one would have a higher work, and could have another line-up and dipole.", "The comparison with measurements had each search's own bare slabs and joined cell, so it doesn't test a work that is found this way."], "why_null": "Values of bare_work_function_eV and contact_potential_eV that aren't known to be sound are left out."}, "run_times": ["structure search with the learned potential PET-MAD and D3 (66 atoms): 132 s on 16 vCPUs (AMD EPYC).", "r²SCAN+rVV10 relaxation of a slab in our DFT code, 5 runs (30 to 66 atoms): 43 to 540 s each on 16 vCPUs (AMD EPYC, Intel Xeon).", "r²SCAN+rVV10 single point of a slab in our DFT code, 5 runs (30 to 66 atoms): 46 to 249 s each on 16 vCPUs (AMD EPYC, Intel Xeon).", "r²SCAN+rVV10 relaxation of the film that starts from the table's slab in our DFT code (30 atoms): 271 s on 16 vCPUs (Intel Xeon).", "r²SCAN+rVV10 single point of the film that starts from the table's slab in our DFT code (30 atoms): 54 s on 16 vCPUs (Intel Xeon)."]}